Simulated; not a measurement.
{"formula": "PtS2", "space_group": "P-3m1", "property": "band gap", "method": {"name": "HSE06, without phonons or spin–orbit coupling, but for the values that name the coupling", "program": "dft", "known_error": "In our tests on nine compounds of Pd, Pt or Ir without moments, none an oxide, fluoride or chloride, HSE06 missed the measured gap by 0.3 eV on average, either way."}, "notes": ["HSE06's band edges were sought on its k-mesh, at points where the ground state's bands lie at or near their edges, and where its own levels pointed to a narrower gap. So a place that symmetry doesn't fix is usually taken from those bands, and is only rough.", "The change that spin–orbit coupling makes to the gap is from HSE06 made self-consistent with it.", "Coordinates of k are in the reciprocal axes of the conventional cell."], "values": {"band_gap_eV": 1.23, "gap_type": "indirect", "valence_top_at": "Γ", "conduction_bottom_at": "near k = (0, 0.28, 0.29)", "least_direct_gap_eV": 1.62, "least_direct_gap_at": "near k = (0, 0.26, 0.28)", "band_gap_with_spin_orbit_eV": 1.3, "least_direct_gap_with_spin_orbit_eV": 1.69}, "measured": ["Measured: band gap 0.95 eV (layer-type structure).", "Measured: band gap 0.95 eV."], "structure": {"cell": {"a": 3.552, "c": 5.128}, "sites": [["Pt", "1a", 0, 0, 0], ["S", "2d", "1/3", "2/3", 0.2391]], "relaxed_in": "r²SCAN+rVV10", "starting_structure": "a calculated one from the Open Quantum Materials Database"}, "ground_state": {"method": "r²SCAN+rVV10", "program": "dft", "energy_above_hull_meV_per_atom": 0, "band_gap_eV": 0.78, "band_gap_with_spin_orbit_eV": 0.83, "magnetic_order": "none"}, "notes_on_the_results": {"notes": ["The remaining notes are on the crystal's structure and ground state.", "The crystal's relaxation began in space group C2/m with 3 atoms in the primitive cell, and ended within 0.03 Å of the higher symmetry of space group P-3m1."]}, "run_times": {"this_property": ["HSE06 single point with band energies, 2 runs (3 atoms, bands at 3 k-points): 5 s (72 k-points) and 8 s (288 k-points) on 16 vCPUs (AMD EPYC).", "HSE06 single point (3 atoms, 288 k-points): 8 s on 16 vCPUs (AMD EPYC).", "HSE06+SOC single point with band energies (3 atoms, 72 k-points, bands at 3 k-points): 16 s on 16 vCPUs (Intel Xeon).", "Together these used 9.9 vCPU-minutes."]}}